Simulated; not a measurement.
{"formula": "Ca3FeRhO6", "space_group": "R-3c", "property": "electric field gradients and quadrupole couplings", "method": {"name": "r²SCAN+U (U = 2.5 eV on Fe)", "program": "dft", "known_error": "In our tests on 74 crystals, none a known magnet or with a U, 83 quadrupole couplings lay typically 10% from the measured ones, but small ones can be far off, and in four salts with nearly degenerate d orbitals Fe's Mössbauer splittings were mostly 1.6 to 3 times too large."}, "notes": ["The gradients are for atoms at rest. Vzz is the tensor's principal value of largest size. A coupling is the size of eQVzz/h, for the isotope's tabulated quadrupole moment Q (Stone, IAEA, INDC(NDS)-0833, 2021).", "The gradients are those of the magnetic state, whose order, uneven filling of the orbitals or slight distortion can give a site a gradient or an asymmetry that the structure's symmetry forbids. Where it makes a site's atoms differ, the largest is given. An NQR line leaves out the hyperfine field of that order, which would split it.", "The remaining notes are on the crystal's structure and ground state.", "In our tests on oxides, the gap in r²SCAN with a U missed measured ones by 0.5 eV on average, and was about as often too wide as too narrow.", "r²SCAN+U can choose the wrong magnetic order, or give one to a crystal that really has none."], "values": {"sites": {"Ca": {"Vzz_1e21_V_per_m2": -1.81, "asymmetry": 0.48, "isotope": "43Ca", "quadrupole_coupling_size_MHz": 1.79, "highest_NQR_line_MHz": 0.374}, "Fe": {"Vzz_1e21_V_per_m2": -6.44, "asymmetry": 0.0}, "Rh": {"Vzz_1e21_V_per_m2": 2.55, "asymmetry": 0.0}, "O": {"Vzz_1e21_V_per_m2": 5.79, "asymmetry": 0.77, "Vzz_axis": "towards a neighbouring Rh", "isotope": "17O", "quadrupole_coupling_size_MHz": 3.58, "highest_NQR_line_MHz": 0.985}}}, "structure": {"cell": {"a": 9.144, "c": 10.783}, "sites": [["Ca", "18e", 0.3691, 0, 0.25], ["Fe", "6a", 0, 0, 0.25], ["Rh", "6b", 0, 0, 0], ["O", "36f", 0.0204, 0.1785, 0.3792]], "relaxed_in": "r²SCAN+U (U = 2.5 eV on Fe)", "starting_structure": "a measured one from the Crystallography Open Database"}, "ground_state": {"method": "r²SCAN+U", "program": "dft", "energy_above_hull_meV_per_atom": 10, "magnetic_order": "antiferromagnetic"}, "notes_on_the_results": {"notes": ["By Löwdin's projections, O's p orbital along the axis of Vzz holds 1.57 electrons, and the two across it 1.74 each on average. These counts move charge from anions to cations, so they compare only between sites with like neighbours, and to about 0.03 electron. In our tests an imbalance of under 0.2 electron followed the gradient poorly."]}, "run_times": {"this_property": ["r²SCAN+U single point with electric field gradients (44 atoms, 80 k-points, spin-polarised): 1.8 min on 16 vCPUs (AMD EPYC).", "r²SCAN+U single point (44 atoms, 80 k-points, spin-polarised): 2.1 min on 16 vCPUs (AMD EPYC).", "Together these used 63 vCPU-minutes."]}}